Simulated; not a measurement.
{"formula": "BaSrNiGe", "space_group": "R3m", "property": "orbital make-up of the electronic states", "method": {"name": "r²SCAN+rVV10, with Löwdin's projections of the states", "program": "our DFT code", "known_error": "In our tests on 61 crystals, our DFT code and VASP agreed within 0.05 eV on a centre and 1 point on a share nine times in ten, but another choice of orbitals often changes a share by 10 to 60% of itself, and typically moves a centre by 0.1 eV, or by 0.3 for an early metal's d and 0.7 for a metal's p."}, "notes": ["Our DFT code projects the states on free atoms' orbitals, made orthogonal by Löwdin's method, and our own script averages over energy, so counts and shares are approximate.", "A shell's centre is the mean energy of the middle 80% of its filled states, over all its element's atoms, and its marks are the means around their 10% and 90% points. Its count includes its share of the bonds, so a formally empty shell has one too.", "Energies are from the Fermi level, and states are counted down to −12 eV, or −17 for Ba 5p, Ge 4s and Ge 4p. A shell may have gaps between its marks, so its centre is a mean and needn't be a level. Weight in a distant band can pull a mark far out, and the centre too.", "Densities of states are of both spins, and are converged to about 5%, except beside narrow peaks and in dips. Those at the Fermi level are averaged over about 0.1 eV, so beside a steep edge they take in its tail.", "The rest of the states lies in shells that aren't named, such as most elements' outer s, or in no orbital, as between the atoms. Most metals' empty p shells aren't projected on, so their neighbours' counts and shares take in part of that weight.", "The empty d shells of Ba and Sr are projected on for the shares, and not for the counts.", "The d shells of Ba and Sr are wide enough to take in part of the neighbours' states, so their weight at the Fermi level can be too high.", "These states are calculated without spin–orbit coupling, which would split Ba 5p."], "structure": {"cell": {"a": 4.247, "c": 25.403}, "sites": [["Ba", "3a", 0, 0, 0], ["Sr", "3a", 0, 0, 0.164], ["Ni", "3a", 0, 0, 0.7511], ["Ge", "3a", 0, 0, 0.419]], "relaxed_in": "r²SCAN+rVV10", "starting_structure": "a calculated one from the Alexandria database"}, "values": {"filled_shells": {"Ba 5p": {"electrons_per_atom": 6.0, "centre_eV": -14.02, "lower_mark_eV": -14.3, "upper_mark_eV": -13.7}, "Ni 3d": {"electrons_per_atom": 9.0, "centre_eV": -1.56, "lower_mark_eV": -2.5, "upper_mark_eV": -0.7}, "Ge 4s": {"electrons_per_atom": 1.7, "centre_eV": -8.37, "lower_mark_eV": -8.9, "upper_mark_eV": -5.2}, "Ge 4p": {"electrons_per_atom": 3.8, "centre_eV": -2.21, "lower_mark_eV": -3.8, "upper_mark_eV": -0.3}}, "states_at_the_fermi_level_per_eV_per_atom": 0.74, "mean_states_per_eV_per_atom_in_ranges_from_the_fermi_level": {"−1.5 to 0 eV": 1.2, "−0.3 to 0 eV": 0.83, "0 to 0.3 eV": 0.82, "0 to 1.5 eV": 0.84}, "shares_at_the_fermi_level_percent": {"Ni 3d": 23, "Ge 4p": 23, "Ba 5d": 21, "Sr 4d": 18, "Ge 4s": 1, "the rest": 14}, "states_at_the_fermi_level_per_eV_per_atom_of_its_element": {"Ba 5d": 0.63, "Sr 4d": 0.53, "Ni 3d": 0.7, "Ge 4s": 0.028, "Ge 4p": 0.68}}, "ground_state": {"method": "r²SCAN+rVV10", "program": "our DFT code", "energy_above_hull_meV_per_atom": 116, "magnetic_order": "none"}, "notes_on_the_results": {"notes": ["Within 1.5 eV of the Fermi level the density of states, per eV and atom and averaged over about 0.1 eV, is highest (4.23) at the lower end of that range. Within 1.5 eV of the Fermi level it is lowest (0.56) at −1.05 eV."]}, "run_times": {"this_property": ["Our DFT code, r²SCAN+rVV10 single point with density of states, 2 runs (4 atoms, 10×10×10 k-mesh, 18×18×18 k-mesh for the density of states): 29 to 34 s each on 16 vCPUs (AMD EPYC).", "Of these, the runs added for the analysis of the shells (methods run: r²SCAN+rVV10) used 7.7 vCPU-minutes.", "Of these, the runs added for the analysis of the Fermi level (methods run: r²SCAN+rVV10) used 9.1 vCPU-minutes.", "A calculation may also rest on runs that weren't added for it."]}}